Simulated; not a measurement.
{"formula": "V3CS3", "space_group": "P2_1/m", "property": "band gap", "method": {"name": "HSE06, without phonons or spin–orbit coupling", "program": "dft", "known_error": "In our tests on 44 magnetic insulators of 3d metals, HSE06 missed the measured gap, mostly an edge of absorption, by 0.7 eV on average, and was usually too wide."}, "notes": ["Whether the gap is direct is judged in the zone of the magnetic cell, which is twice as large as the crystal's primitive cell and folds its bands.", "HSE06 can open a false gap in a magnetic chalcogenide, pnictide or intermetallic compound of V, Cr, Fe, Co or Ni that is really a metal, or make a real gap far too wide: in one of our tests three times the measured one.", "The remaining notes are on the crystal's structure and ground state.", "r²SCAN can give a metal moments that are too large, or that the real one lacks, and can choose the wrong order."], "structure": {"cell": {"a": 6.709, "b": 3.203, "c": 9.268, "beta": 91.09}, "sites": [["V", "2e", 0.0933, 0.25, 0.3945], ["V", "2e", 0.1249, 0.25, 0.8339], ["V", "2e", 0.6896, 0.25, 0.3744], ["C", "2e", 0.1139, 0.25, 0.6158], ["S", "2e", 0.1229, 0.25, 0.129], ["S", "2e", 0.6257, 0.25, 0.6199], ["S", "2e", 0.627, 0.25, 0.132]], "relaxed_in": "r²SCAN", "starting_structure": "a calculated one from the Alexandria database"}, "values": {"band_gap_eV": 0.17, "gap_type": "indirect", "least_direct_gap_eV": 0.23}, "ground_state": {"method": "r²SCAN", "program": "dft", "energy_above_hull_meV_per_atom": 188, "band_gap_eV": 0.0, "magnetic_order": "antiferromagnetic"}, "run_times": {"this_property": ["HSE06 single point with band energies, 7 runs (28 atoms, 42 k-points, spin-polarised): from 1.9 min (bands at 10 k-points) to 5.5 min (bands at 12 k-points) on 32 vCPUs, summing to 24 min.", "PBEsol+U single point, 8 runs (28 atoms, 10 k-points, spin-polarised): 18 to 26 s each on 4 vCPUs (AMD EPYC), summing to 3.0 min.", "PBEsol+U search for the lowest filling of the orbitals (28 atoms, 10 k-points, spin-polarised, light settings): 8.4 min on 4 vCPUs (AMD EPYC).", "Together these used 14 vCPU-hours."]}}